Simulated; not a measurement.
{"formula": "CdTe", "space_group": "F-43m", "property": "the elastic constants, and the bulk, shear and Young's moduli", "method": {"name": "small strains, starting from the crystal as relaxed in LDA", "program": "our DFT code", "run_in": "LDA", "as_run": ["Our DFT code strained the relaxed crystal, in LDA."], "in_general": "The cell is strained slightly along each independent direction, its atoms are relaxed, and the elastic constants are read from the stresses, in the ground state's own method and magnetic order. The moduli are Hill's means for a dense polycrystal at 0 K. They say how a perfect crystal gives at first, and nothing of when it yields or breaks. Our DFT code, VASP or ABINIT gives the forces and stresses, and our own scripts fit the constants to them. Outside our DFT code they also relax the atoms, and they correct VASP's stress for its cutoff."}, "notes": ["Our DFT code strained the relaxed crystal, in LDA."], "values": {"bulk_modulus_in_GPa": 46, "shear_modulus_in_GPa": 15, "Young's_modulus_in_GPa": 41}, "structure": {"cell": {"a": 6.41}, "sites": [["Cd", "4a", 0, 0, 0], ["Te", "4c", 0.25, 0.25, 0.25]], "relaxed_in": "LDA", "starting_structure": "a measured one from the Crystallography Open Database"}, "notes_on_the_results": {"notes": ["Elastic constants in GPa (atoms relaxed under strains of about 1%): C₁₁ = 58.3, C₁₂ = 39.9, C₄₄ = 21.6.", "A polycrystal, by Hill's mean: bulk modulus 46.0 GPa, shear modulus 15.3 GPa, Young's modulus 41.4 GPa, Poisson's ratio 0.35."]}, "run_times": {"this_calculation": ["Our DFT code, LDA relaxation in a fixed cell for the elastic constants, 2 runs (2 atoms, 9×9×9 k-mesh, 3 steps): 12 to 13 s each on 4 vCPUs (Intel Xeon)."]}}